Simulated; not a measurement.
{"formula": "Ti5VGa3", "space_group": "P6_3/mcm", "property": "plasma frequency and Fermi velocity", "method": {"name": "r²SCAN", "program": "The DFT code and BoltzTraP2 26.3.1", "known_error": "In our tests on 28 metals, its plasma frequencies missed the measured ones by 13% in the median and were mostly too high, most of all in the magnets Fe and FeSn, at 1.7 and 2.6 times the measured."}, "notes": ["BoltzTraP2 interpolated the bands from 256 irreducible k-points. The sums over the Fermi surface are at 300 K, without spin–orbit coupling. The plasma frequency is Drude's, unscreened. All electrons are taken to have one mean free path λ, which isn't calculated. Correlations that make electrons heavier are left out.", "These are the figures of the magnetic order that is given, and can change much with that order.", "The remaining notes are on the crystal's structure and ground state.", "r²SCAN can give a metal moments that are too large, or that the real one lacks, and can choose the wrong order."], "caution": "The crystal's structure or ground state is in some doubt; see the notes after the results.", "structure": {"cell": {"a": 7.797, "c": 5.404}, "sites": [["Ti", "4d", "1/3", "2/3", 0], ["Ti", "6g", 0.3296, 0, 0.25], ["V", "2b", 0, 0, 0], ["Ga", "6g", 0.6647, 0, 0.25]], "relaxed_in": "r²SCAN", "starting_structure": "a calculated one from the Alexandria database"}, "values": {"plasma_frequency_eV": 1.84, "rms_fermi_velocity_1e5_m_per_s": 1.82, "resistivity_times_mean_free_path_1e-16_ohm_m2": 29.8, "lowest_plasma_frequency_eV": 1.19, "highest_plasma_frequency_eV": 2.7, "resistivity_times_mean_free_path_along_best_axis_1e-16_ohm_m2": 15.4, "resistivity_times_mean_free_path_along_worst_axis_1e-16_ohm_m2": 55.7, "spin_polarisation_of_current_percent": -26}, "ground_state": {"method": "r²SCAN", "program": "dft", "energy_above_hull_meV_per_atom": 20, "magnetic_order": "ferrimagnetic"}, "notes_on_the_results": {"notes": ["The plasma frequency is 1.19 eV in the ab plane and 2.70 along c, with a root mean square of 1.84.", "The resistivity times λ is 55.7 × 10⁻¹⁶ Ω m² in the ab plane and 15.4 along c, with a harmonic mean of 29.8.", "The mean plasma frequency is 1.12 eV for the majority spin and 1.46 eV for the minority spin, which add in squares. In these sums the two spins have 0.28 and 0.34 states per eV and atom, with root-mean-square velocities of 1.66 and 1.93 × 10⁵ m/s. With one relaxation time, the current's spin polarisation is 26%, in favour of the minority spin.", "The remaining notes are on the crystal's structure and ground state.", "In its magnetic order, a distortion shifts atoms by up to 0.03 Å, which is averaged out in the structure that is given."]}, "run_times": {"this_property": ["r²SCAN single point with band energies, 5 runs (18 atoms, 324 k-points, spin-polarised): from 30 s (bands at 44 k-points) to 83 s (bands at 320 k-points) on 16 vCPUs (AMD EPYC), summing to 4.4 min.", "BoltzTraP2, band interpolation and Boltzmann transport, 3 runs (18 atoms): from 3 s (19 bands, 44 irreducible k-points) to 5 s (21 bands, 256 irreducible k-points) on 4 vCPUs (Intel Xeon), summing to 12 s.", "Together these used 71 vCPU-minutes."]}}